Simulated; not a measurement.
{"formula": "Cs3AmSb2O6", "space_group": "P-3m1", "property": "Bader charges", "method": {"name": "r²SCAN, with Bader's analysis of the density", "program": "our DFT code", "known_error": "In our tests on over 100 crystals, our DFT code's and VASP's mean charges of an element differed by 0.01 e in the median, and by about 0.3 e at most, in perchlorates, where our DFT code's match a calculation with all the electrons."}, "notes": ["A Bader charge is not an oxidation state: in a salt it's usually smaller, and in an alloy it also counts how the atoms share the space.", "Our own script averages the atoms' charges, and gives any maximum of the density on a bond between two like atoms of a non-metal or metalloid to those atoms.", "The values leave out spin–orbit coupling.", "The remaining notes are on the crystal's structure and ground state.", "Nearly all the compounds of Am from which the hull is built are copies of like elements' compounds, so a missing competing phase is likelier than usual.", "A partly filled 5f shell has several states in r²SCAN, and a calculation can end in one that is up to 0.1 eV per atom above the lowest, with another gap and another ranking of the magnetic orders. In our tests against measurement, r²SCAN bound trivalent americium too weakly, by about 0.8 eV for each Am atom, and tetravalent by 0.4. So it can make americium divalent where it really isn't.", "The ground state's moments on americium are the spins alone, without the orbital moments that spin–orbit coupling brings. In trivalent americium, the usual kind, the orbital moment cancels the spin, so americium may really have no moment.", "r²SCAN puts the filled 5f levels of americium too high and the empty ones too low, so the real gap may be much wider than r²SCAN's, as it was by 1.5 to 2 eV in our tests of three dioxides.", "The ground state's two gaps alone don't show whether spin–orbit coupling has inverted the bands.", "With spin–orbit coupling a gap in r²SCAN is usually too narrow, unless the bands are inverted, so it needn't be nearer the real one than the gap without.", "r²SCAN can choose the wrong magnetic order, or give one to a crystal that really has none."], "caution": "The crystal's structure or ground state is in some doubt; see the notes after the results.", "values": {"mean_charges_e": {"Cs": 0.82, "Am": 2.15, "Sb": 1.69, "O": -1.33}, "mean_basin_volumes_Å3": {"Cs": 34.6, "Am": 18.0, "Sb": 28.5, "O": 16.3}}, "structure": {"cell": {"a": 6.358, "c": 7.9}, "sites": [["Cs", "1a", 0, 0, 0], ["Cs", "2d", "1/3", "2/3", 0.3286], ["Am", "1b", 0, 0, 0.5], ["Sb", "2d", "1/3", "2/3", 0.7849], ["O", "6i", 0.1765, 0.8235, 0.6717]], "relaxed_in": "r²SCAN", "starting_structure": "a guess, made by putting other elements into another crystal's structure, with its cell estimated from like compounds, by learned potentials and a fit to DFT's volumes"}, "ground_state": {"method": "r²SCAN", "program": "our DFT code", "energy_above_hull_meV_per_atom": 0, "magnetic_order": "ferromagnetic", "kind_of_order_is_decided_in_this_method": false}, "notes_on_the_results": {"notes": ["The remaining notes are on the crystal's structure and ground state.", "The magnetic order is undecided, since the lowest states are too close to rank with confidence.", "The gap depends on the order: in r²SCAN and on the same k-points, another state, with opposed spins and no net moment, has a gap that is 0.05 eV wider."]}, "run_times": {"this_property": ["Our DFT code, r²SCAN single point with Bader charges (12 atoms, 144 k-points, spin-polarised): 68 s on 4 vCPUs (Intel Xeon)."]}}